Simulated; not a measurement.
{"formula": "HfS2", "space_group": "P6_3/mmc", "property": "a calculation that gave no result", "of": {"calculation": "band gap's change with temperature"}, "method": {"name": "the non-adiabatic theory of Allen, Heine and Cardona, with r²SCAN's electrons and harmonic phonons from displaced atoms in a supercell", "program": "VASP 6.6.1, and our DFT code for the ground state and the response to a field"}, "notes": ["The remaining notes are on the crystal's structure and ground state.", "The gap in r²SCAN+rVV10 is typically 20 to 30% too narrow, by our tests."], "caution": "The crystal's structure or ground state is in some doubt; see the notes after the results.", "structure": {"cell": {"a": 3.63, "c": 12.9}, "sites": [["Hf", "2a", 0, 0, 0], ["S", "4f", "1/3", "2/3", 0.1114]], "relaxed_in": "r²SCAN+rVV10", "starting_structure": "a calculated one from the Alexandria database"}, "ground_state": {"method": "r²SCAN+rVV10", "program": "our DFT code", "energy_above_hull_meV_per_atom": 26, "magnetic_order": "none"}, "notes_on_the_results": {"notes": ["In r²SCAN it has an imaginary phonon, of 2i meV, at Γ, so there are no harmonic vibrations to average over. So soft a mode depends on the functional and the meshes, and needn't mean that the crystal distorts.", "The vibrations are calculated without rVV10, in the cell that was relaxed with it, so this may come from the calculation and not from the crystal.", "The remaining notes are on the crystal's structure and ground state.", "The crystal lies 26 meV per atom above another structure of this formula, in space group P-3m1."]}, "run_times": {"this_calculation": ["Our DFT code, r²SCAN single point (6 atoms, 192 k-points): 7 s on 4 vCPUs (AMD EPYC).", "Our DFT code, r²SCAN DFPT permittivity and Born charges with their ground state (6 atoms, 192 k-points, 576-point k-mesh for the density and further k-points of its own for the field's response): 57 s on 4 vCPUs (AMD EPYC).", "The learned potential PET-OMAD, relaxation, and quasi-harmonic phonons in supercells (6-atom unit cell): 52 s on 4 vCPUs (Intel Xeon)."]}}